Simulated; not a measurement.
{"formula": "Y4RhTe3", "space_group": "P2/c", "property": "orbital make-up of the electronic states", "method": {"name": "r²SCAN+rVV10, with Löwdin's projections of the states", "program": "our DFT code", "known_error": "In our tests on 61 crystals, our DFT code and VASP agreed within 0.05 eV on a centre and 1 point on a share nine times in ten, but another choice of orbitals often changes a share by 10 to 60% of itself, and typically moves a centre by 0.1 eV, or by 0.3 for an early metal's d and 0.7 for a metal's p."}, "notes": ["Our DFT code projects the states on free atoms' orbitals, made orthogonal by Löwdin's method, and our own script averages over energy, so counts and shares are approximate.", "A shell's centre is the mean energy of the middle 80% of its filled states, over all its element's atoms, and its marks are the means around their 10% and 90% points. Its count includes its share of the bonds, so a formally empty shell has one too.", "Energies are from the Fermi level, and states are counted down to −12 eV, or −17 for Y 4d, Te 5s and Te 5p. A shell may have gaps between its marks, so its centre is a mean and needn't be a level. Weight in a distant band can pull a mark far out, and the centre too.", "Densities of states are of both spins, and are converged to about 5%, except beside narrow peaks and in dips. Those at the Fermi level are averaged over about 0.1 eV, so beside a steep edge they take in its tail.", "The rest of the states lies in shells that aren't named, such as most elements' outer s, or in no orbital, as between the atoms. Most metals' empty p shells aren't projected on, so their neighbours' counts and shares take in part of that weight.", "The d shell of Y is wide enough to take in part of the neighbours' states, so its weight in the filled states and at the Fermi level can be too high.", "These states are calculated without spin–orbit coupling, which would split Te 5p."], "structure": {"cell": {"a": 7.638, "b": 8.641, "c": 7.263, "beta": 109.05}, "sites": [["Y", "4g", 0.215, 0.1115, 0.0057], ["Y", "4g", 0.2259, 0.3375, 0.4706], ["Rh", "2e", 0, 0.1143, 0.25], ["Te", "2e", 0, 0.6152, 0.25], ["Te", "2f", 0.5, 0.3875, 0.25], ["Te", "2f", 0.5, 0.8777, 0.25]], "relaxed_in": "r²SCAN+rVV10", "starting_structure": "a calculated one from the Alexandria database"}, "values": {"filled_shells": {"Y 4d": {"electrons_per_atom": 2.0, "centre_eV": -2.77, "lower_mark_eV": null, "upper_mark_eV": -0.2}, "Rh 4d": {"electrons_per_atom": 8.4, "centre_eV": -2.65, "lower_mark_eV": -3.2, "upper_mark_eV": -2.2}, "Te 5s": {"electrons_per_atom": 1.7, "centre_eV": -12.23, "lower_mark_eV": -12.7, "upper_mark_eV": -11.6}, "Te 5p": {"electrons_per_atom": 4.6, "centre_eV": -3.86, "lower_mark_eV": -5.1, "upper_mark_eV": -2.4}}, "states_at_the_fermi_level_per_eV_per_atom": 0.56, "mean_states_per_eV_per_atom_in_ranges_from_the_fermi_level": {"−1.5 to 0 eV": 0.25, "−0.3 to 0 eV": 0.57, "0 to 0.3 eV": 0.45, "0 to 1.5 eV": 0.5}, "shares_at_the_fermi_level_percent": {"Y 4d": 74, "Te 5p": 6, "Rh 4d": 3, "the rest": 17}, "states_at_the_fermi_level_per_eV_per_atom_of_its_element": {"Y 4d": 0.83, "Rh 4d": 0.14, "Te 5s": 0.006, "Te 5p": 0.084}}, "ground_state": {"method": "r²SCAN+rVV10", "program": "our DFT code", "energy_above_hull_meV_per_atom": 24, "magnetic_order": "none"}, "notes_on_the_results": {"notes": ["Part of Y 4d lies far down, among the s bands, which pull its lower mark down to −7.3 eV, so that isn't given as a value.", "Within 1.5 eV of the Fermi level the density of states, per eV and atom and averaged over about 0.1 eV, is highest (0.76) at the upper end of that range. Unaveraged, it is under 0.002, as in a gap or a very light band, from about −1.83 to −0.78 eV."]}, "run_times": {"this_property": ["Our DFT code, r²SCAN+rVV10 single point with density of states (16 atoms, 100 k-points, 720-point k-mesh for the density of states): 50 s on 16 vCPUs (AMD EPYC)."]}}